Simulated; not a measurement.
{"formula": "Rb2Cu3F8", "space_group": "C2/m", "property": "electric field gradients and quadrupole couplings", "method": {"name": "r²SCAN+U (U = 3 eV on Cu)", "program": "dft", "known_error": "In our tests on 74 crystals, none a known magnet or with a U, 83 quadrupole couplings lay typically 10% from the measured ones, but small ones can be far off, and in four salts with nearly degenerate d orbitals Fe's Mössbauer splittings were mostly 1.6 to 3 times too large."}, "notes": ["The gradients are for atoms at rest. Vzz is the tensor's principal value of largest size. A coupling is the size of eQVzz/h, for the isotope's tabulated quadrupole moment Q (Stone, IAEA, INDC(NDS)-0833, 2021). A site's number counts its element's sites in the structure's order.", "The gradients are those of the magnetic state, whose order, uneven filling of the orbitals or slight distortion can give a site a gradient or an asymmetry that the structure's symmetry forbids. Where it makes a site's atoms differ, the largest is given. An NQR line leaves out the hyperfine field of that order, which would split it.", "The remaining notes are on the crystal's structure and ground state.", "In our tests on five chlorides and bromides, the gap in r²SCAN with a U was up to 1.5 eV too narrow. We have tested no fluoride, whose gap may be several eV too narrow.", "r²SCAN+U can choose the wrong magnetic order, or give one to a crystal that really has none."], "caution": "The crystal's structure or ground state is in some doubt; see the notes after the results.", "values": {"sites": {"Rb": {"Vzz_1e21_V_per_m2": -7.38, "asymmetry": 0.65, "isotope": "87Rb", "quadrupole_coupling_size_MHz": 23.8, "highest_NQR_line_MHz": 12.7}, "Cu1": {"Vzz_1e21_V_per_m2": -13.9, "asymmetry": 0.09, "Vzz_axis": "at 89° to its shortest bond (to F)", "isotope": "63Cu", "quadrupole_coupling_size_MHz": 73.7, "highest_NQR_line_MHz": 36.9}, "Cu2": {"Vzz_1e21_V_per_m2": -28.3, "asymmetry": 0.15, "Vzz_axis": "at 87° to its shortest bond (to F)", "isotope": "63Cu", "quadrupole_coupling_size_MHz": 151, "highest_NQR_line_MHz": 75.6}, "F1": {"Vzz_1e21_V_per_m2": -7.26, "asymmetry": 0.63}, "F2": {"Vzz_1e21_V_per_m2": -8.27, "asymmetry": 0.7}, "F3": {"Vzz_1e21_V_per_m2": 8.25, "asymmetry": 0.7}}}, "structure": {"cell": {"a": 12.28, "b": 5.911, "c": 6.072, "beta": 105.91}, "sites": [["Rb", "4i", 0.2818, 0, 0.8269], ["Cu", "2a", 0, 0, 0], ["Cu", "4h", 0, 0.2506, 0.5], ["F", "4i", 0.0955, 0, 0.4467], ["F", "4i", 0.3986, 0, 0.5114], ["F", "8j", 0.078, 0.221, 0.876]], "relaxed_in": "r²SCAN+U (U = 3 eV on Cu)", "starting_structure": "a calculated one from the Alexandria database"}, "ground_state": {"method": "r²SCAN+U", "program": "dft", "energy_above_hull_meV_per_atom": 66, "magnetic_order": "ferromagnetic", "kind_of_order_is_decided_in_this_method": false}, "notes_on_the_results": {"notes": ["By Löwdin's projections, Cu1's d orbitals hold 9.18 electrons, and dxy + dx²−y² − (dxz + dyz)/2 − dz² is −0.72, with z along the axis of Vzz; Cu2's d orbitals hold 9.15 electrons, and dxy + dx²−y² − (dxz + dyz)/2 − dz² is −0.80, with z along the axis of Vzz. These counts move charge from anions to cations, so they compare only between sites with like neighbours, and to about 0.03 electron. A positive imbalance makes Vzz more positive, but uneven p orbitals, which aren't counted, often outweigh it.", "The remaining notes are on the crystal's structure and ground state.", "The magnetic order is undecided, since the lowest states are too close to rank with confidence.", "The gap depends on the order: in r²SCAN+U and on the same k-points, another state, with opposed spins and no net moment, has a gap that is 0.05 eV wider.", "The electrons with a U may settle in several states, and this is the lowest that a search found in this cell."]}, "run_times": {"this_property": ["r²SCAN+U single point with electric field gradients (13 atoms, 240 k-points, spin-polarised): 34 s on 16 vCPUs (Intel Xeon).", "r²SCAN+U single point (13 atoms, 240 k-points, spin-polarised): 39 s on 16 vCPUs (Intel Xeon).", "Together these used 19 vCPU-minutes."]}}